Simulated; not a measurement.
{"formula": "Sr2FeSbO6", "space_group": "Fm-3m", "property": "magnetocrystalline anisotropy and orbital moments", "method": {"name": "r²SCAN with spin–orbit coupling, in the projected form, by second variation", "program": "dft", "known_error": "On insulators with first-row d³ or high-spin d⁵ ions in our tests, it missed the measured anisotropy by up to 0.35 meV per magnetic atom. On eight of those in the DFT code, second variation missed by up to 0.13 meV, which was half of that crystal's measured value, and gave the wrong sign for one with a tiny anisotropy. r²SCAN has no unique form for spins that can tilt. On 60 random magnets with small cells, in the DFT code but with older PAW data and coarser k-meshes, the spin–orbit part in its multicollinear form, which we trust less, differed from the projected form's by a median of 21%, and had the other sign for 6. In the projected form, second variation came within 10% of self-consistent runs for 56 of the 58 of those that had both."}, "notes": ["The anisotropy is for 0 K, and includes the dipolar energy. We haven't tested the orbital moments against measurements.", "The remaining notes are on the crystal's structure and ground state.", "In our tests on oxides, the gap in r²SCAN with a U missed measured ones by 0.5 eV on average, and was about as often too wide as too narrow.", "r²SCAN+U can choose the wrong magnetic order, or give one to a crystal that really has none."], "structure": {"cell": {"a": 7.939}, "sites": [["Sr", "8c", 0.25, 0.25, 0.25], ["Fe", "4a", 0, 0, 0], ["Sb", "4b", 0.5, 0.5, 0.5], ["O", "24e", 0.2519, 0, 0]], "relaxed_in": "r²SCAN+U (U = 2.5 eV on Fe)", "starting_structure": "a calculated one from the Open Quantum Materials Database"}, "values": {"anisotropy_constant_MJ_per_m3": -0.19, "anisotropy_energy_meV_per_magnetic_atom": -0.15, "easy_plane_at_right_angles_to": "c", "direction_is_clear_of_the_known_error": false, "orbital_moments_μB": {"spins along c": {"Fe": 0.014}, "spins along a": {"Fe": 0.015}}}, "ground_state": {"method": "r²SCAN+U", "program": "dft", "energy_above_hull_meV_per_atom": 8, "magnetic_order": "antiferromagnetic"}, "notes_on_the_results": {"notes": ["In the calculated order, spins are opposed in 2/3 of the Fe–Fe pairs at 5.61 Å and in none at 7.94 Å. The real crystal's pattern can be another.", "Spin–orbit coupling is added to the collinear state by second variation. In r²SCAN the spin moments within atomic spheres are Fe ±3.90, O ±0.08 μB. This calculation leaves out the U, so its moments and gap differ from the ground state's. Without spin–orbit coupling, and on a rough k-mesh, the gap is about 1.5 eV.", "The spins come out lying in the plane at right angles to c. Along c they cost 0.147 meV per magnetic atom more, so K = −0.188 MJ/m³, to within about 0.001 from the k-points and their smearing. In our tests on insulators semilocal functionals have missed by as much as this K, so which direction is easiest is in some doubt. The order has less symmetry than the crystal, and this is for the domain whose spins are reversed by the shortest step along [011] and kept by that along [110].", "In meV per magnetic atom, the energy along a less that along c is made of −0.109 from spin–orbit coupling in second variation and −0.037 from the dipolar fields between the atoms (without a sample's shape). Half the change in each element's spin–orbit energy is Sr +0.000, Fe −0.053, Sb −0.059, O +0.001. That splits what two elements cause together equally between them, and would add up to the first part if second order were exact.", "Orbital moments are means over a site's atoms, projected on orthogonalised (Löwdin) atomic orbitals, in second variation, and positive where parallel to the atom's spin.", "The dipolar part is summed over the spin density of the run without spin–orbit coupling. It leaves out each atom's field on itself, taking an atom to be all the points that lie nearest to it. With touching spheres as the atoms, it would be −0.038 meV per magnetic atom, in place of −0.037.", "In its projected form, r²SCAN sees the spin density only along the direction that is being tested, so a tilt of the spins away from that direction has no exchange field.", "The finest k-mesh has 256 points, with a smearing of 0.05 eV. The directions are compared by their free energies at that smearing. The PAW data and the cutoff, of 594 eV, are the defaults of the DFT code.", "The remaining notes are on the crystal's structure and ground state.", "The crystal lies 8 meV per atom above another structure of this formula, one from Alexandria in space group P2_1/c."]}, "run_times": {"this_property": ["r²SCAN single point (20 atoms, 32 k-points, spin-polarised): 13 s on 4 vCPUs (Intel Xeon).", "NumPy and SciPy, dipolar sum over the spin density: 12 s on 4 vCPUs (Intel Xeon).", "r²SCAN single point with force-theorem magnetic anisotropy, continued from the converged state, 2 runs (20 atoms, 32 k-points, spin-polarised): 44 s and 2.0 min (256-point k-mesh for the non-self-consistent bands) on 4 vCPUs (Intel Xeon).", "Together these used 12 vCPU-minutes."]}}